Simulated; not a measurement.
{"film": "amorphous In–Ga–Zn oxide (In:Ga:Zn = 3:1:2)", "defect": "an oxygen vacancy", "method": "Plane-wave PAW DFT in VASP 6.6.1, with the potentials In_d, Ga_d_GW, Zn, O and H, at 450 eV, in a periodic amorphous cell of about 72 metal atoms, made self-consistent at the one k-point (¼, ¼, ¼). Each run begins with a rough one in PBEsol, which in a charged cell gives a BRMIX warning, as it starts from neutral atoms. Every run is a single point at a structure that r²SCAN relaxed in our DFT code, in a cell that a learned potential had quenched. A defect's structure is a minimum from a search about one site. It needn't be the lowest there, nor its charge the stable one. The cell has one defect for about 100 O, and a uniform background cancels any charge. Its O are matched to the perfect film's by the least movement, which also names any vacant site, and a distance from the defect is from the nearest of that site and its H. The O K edge is the absorption of X-rays by one O's 1s electron, in the dipole approximation, as the mean of three polarisations. The cell is made self-consistent, without spin, with a whole 1s electron or half of one taken from that O and from the cell, in the meta-GGA r²SCAN or LAK. With that density held, the empty levels are found at four special k-points. A line's energy is its level, plus the cost in total energy of the whole hole in the same functional, plus one constant for each method, which puts crystalline ZnO's highest peak at 537.6 eV, the median of seven published spectra, which span 1.1 eV. Lines are Gaussians, 1 eV wide at half height, and there are no vibrations or excitations of a second electron. Everything is for 528 to 548 eV. The edge is where the cross-section first reaches 0.25 Mb, the mean energy is weighted by it, and a peak is a maximum that stands out by 3% of the highest. An initial-state shift is the depth of r²SCAN's 1s level with no hole, less the mean in the perfect cell. For that, the levels of the half of the atoms that lie furthest from the defect are aligned with the perfect cell's. The O is the hydroxyl's, or at a vacancy the one within 4 Å whose level the vacancy changes most, up or down. It's compared with the O at the same site of the perfect film. A film's spectrum would be the mean over all its O. In, Ga and Zn count as bonded to O within 2.65, 2.35 and 2.5 Å, and to H within 2.45, 2.2 and 2.25, and H to O within 1.3.", "film's_making": "The film is modelled by 7 cubic, periodic and stoichiometric cells of 168 atoms, with no surface and no hydrogen of their own. A learned potential cooled each from a melt, at 10 K/ps from 1,900 to 700 K, at no pressure. 1 more of this film's cells was dropped for beginning to crystallise. r²SCAN relaxed the cells to zero pressure, though a cube keeps a shear stress of about 1 GPa, and aged them: it put a vacancy (neutral, and +2) or a proton at each O, or a hydride beside each metal atom, relaxed, undid that and relaxed again, and kept any form that was over 0.04 eV lower with no O–O or metal–metal bond. A wider search can still find lower ones. A sputtered or ALD film isn't made so, and its structure may differ.", "known_errors": "At three sites in r²SCAN with a whole hole, a 3×3×3 mesh in place of the four k-points changed the cross-section by 1% on average, and moved the edge and peaks by at most 0.1 eV, though a faint peak can come or go. No larger cell was tried, and no second code has repeated a spectrum.", "lab_check": "Six measured peaks of crystalline β-Ga₂O₃, In₂O₃ and Mg(OH)₂ were compared with our nearest ones. On the scale that we had fixed beforehand, from the highest peaks of ZnO and MgO, r²SCAN's with a whole hole were 1.0 eV off on average, or 30% of the peaks' spacing, which misses our bar of 15%. That matched different peaks of MgO, so after seeing the spectra we set the scale here on ZnO alone. On it the miss is 0.5 eV (15%) with a whole hole in either functional, which is no fresh test. Half a hole does as well on the oxides, but gives no separate first peak in the hydroxide. The heights weren't checked, and we found no measured spectrum of a film like these or of a defect.", "series": "O K edges: oxygen vacancies in amorphous In–Ga–Zn oxide (In:Ga:Zn = 3:1:2)", "cell": {"name": "cell 7, site 147", "atoms_with_no_defect": "In36 Ga12 Zn24 O96", "side_Å": 12.89, "film's_density_g/cm³": 6.19}, "charge": "0", "metals_about_the_vacant_site_in_the_perfect_film": "In3Ga", "atoms_within_4_Å_of_the_defect_or_described_below,_by_their_numbers_in_this_cell,_xyz_in_Å": "the vacant site: 0.00 0.00 0.00; In 23: 0.85 1.57 -0.59; In 26: 1.54 -0.32 1.32; In 6: -1.57 -0.20 1.61; O 163: -2.09 -1.55 0.07; O 115: 0.00 -1.59 2.10; O 111: 1.61 -0.14 -2.12; O 136: -0.72 1.77 1.95; Ga 39: -1.26 -2.11 -1.46; O 117: 0.34 -2.93 -1.37; Zn 65: 2.02 -2.02 -1.56; O 153: 2.79 -1.66 0.25; O 150: -0.51 2.91 -1.46; O 83: -1.28 -1.08 -3.00; O 143: -3.08 1.00 -1.33; Zn 67: 0.31 0.02 -3.56; O 148: 2.20 1.45 2.43; O 89: -3.22 1.13 1.51; O 114: 1.72 3.34 0.37", "about_this_form": ["In r²SCAN this form's highest filled level lies 0.3 to 0.7 eV under the conduction edge. "], "O": "atom 148", "is": "the most changed O within 4 Å", "neighbours_(and_how_many_O_each_metal_has)": "Zn at 1.97 Å (4 O), In at 2.10 Å (6 O), In at 2.19 Å (4 O), In at 2.42 Å (7 O)", "from_the_defect_Å": 3.58, "in_the_perfect_film": "Zn at 2.01 Å (4 O), In at 2.09 Å (5 O), In at 2.14 Å (6 O)", "moved_from_there_Å": 0.23, "initial-state_shift_in_r²SCAN_eV": -0.26, "of_which_the_change_from_the_perfect_film_eV": -0.3, "absorption_in_the_perfect_film": {"cross-section_in_Mb_at_every_0.5_eV_from_528_eV": {"r²SCAN, whole hole": "0.00 0.00 0.00 0.01 0.04 0.14 0.27 0.38 0.47 0.65 0.85 0.97 0.97 0.82 0.66 0.55 0.51 0.53 0.68 0.84 0.78 0.65 0.54 0.49 0.47 0.43 0.39 0.40 0.45 0.47 0.44 0.38 0.34 0.33 0.31 0.30 0.33 0.35 0.37 0.38 0.36", "r²SCAN, half a hole": "0.00 0.00 0.00 0.02 0.07 0.18 0.32 0.42 0.53 0.69 0.90 1.05 1.00 0.91 0.78 0.67 0.63 0.69 0.86 0.97 0.94 0.79 0.67 0.64 0.60 0.52 0.50 0.54 0.59 0.57 0.50 0.43 0.40 0.37 0.35 0.36 0.37 0.39 0.43 0.42 0.38", "LAK, whole hole": "0.00 0.00 0.00 0.01 0.06 0.17 0.27 0.37 0.46 0.65 0.85 0.98 0.97 0.79 0.62 0.52 0.49 0.52 0.66 0.80 0.75 0.63 0.52 0.48 0.46 0.42 0.38 0.39 0.43 0.45 0.43 0.38 0.33 0.32 0.31 0.30 0.32 0.34 0.36 0.37 0.35"}, "peaks_in_eV_(and_Mb)": {"r²SCAN, whole hole": "533.7 (1.00), 537.6 (0.84), 542.4 (0.47)", "r²SCAN, half a hole": "533.6 (1.06), 537.6 (0.98), 542.1 (0.59), 547.2 (0.43)", "LAK, whole hole": "533.7 (1.00), 537.6 (0.81), 542.5 (0.45)"}, "edge_eV": {"r²SCAN, whole hole": 530.94, "r²SCAN, half a hole": 530.75, "LAK, whole hole": 530.89}, "mean_energy_eV": {"r²SCAN, whole hole": 538.2, "r²SCAN, half a hole": 538.26, "LAK, whole hole": 538.17}}, "absorption_with_the_defect": {"cross-section_in_Mb_at_every_0.5_eV_from_528_eV": {"r²SCAN, whole hole": "0.00 0.00 0.00 0.01 0.03 0.08 0.18 0.32 0.45 0.58 0.75 0.91 0.90 0.73 0.68 0.66 0.64 0.75 0.84 0.77 0.64 0.55 0.52 0.53 0.50 0.46 0.46 0.54 0.59 0.52 0.43 0.35 0.31 0.30 0.31 0.34 0.35 0.35 0.38 0.37 0.33", "r²SCAN, half a hole": "0.00 0.00 0.01 0.04 0.09 0.16 0.28 0.41 0.50 0.61 0.77 0.91 0.90 0.81 0.75 0.70 0.82 1.00 1.01 0.89 0.74 0.65 0.66 0.66 0.61 0.57 0.64 0.74 0.71 0.61 0.49 0.41 0.37 0.37 0.38 0.38 0.39 0.43 0.43 0.38 0.37", "LAK, whole hole": "0.00 0.00 0.00 0.01 0.03 0.09 0.20 0.33 0.44 0.57 0.76 0.94 0.87 0.68 0.65 0.63 0.63 0.74 0.81 0.72 0.61 0.52 0.50 0.51 0.48 0.44 0.45 0.53 0.57 0.50 0.42 0.34 0.30 0.30 0.31 0.34 0.35 0.35 0.36 0.36 0.32"}, "peaks_in_eV_(and_Mb)": {"r²SCAN, whole hole": "533.7 (0.94), 537.0 (0.84), 541.9 (0.59), 547.2 (0.38)", "r²SCAN, half a hole": "533.7 (0.92), 536.7 (1.03), 541.6 (0.75), 546.8 (0.44)", "LAK, whole hole": "533.6 (0.95), 536.9 (0.81), 541.9 (0.57), 547.2 (0.37)"}, "edge_eV": {"r²SCAN, whole hole": 531.25, "r²SCAN, half a hole": 530.9, "LAK, whole hole": 531.2}, "mean_energy_eV": {"r²SCAN, whole hole": 538.41, "r²SCAN, half a hole": 538.44, "LAK, whole hole": 538.38}}, "change_from_the_perfect_film_eV": {"edge": {"r²SCAN, whole hole": 0.32, "r²SCAN, half a hole": 0.16, "LAK, whole hole": 0.31}, "mean energy": {"r²SCAN, whole hole": 0.21, "r²SCAN, half a hole": 0.17, "LAK, whole hole": 0.21}}, "run_times": ["r²SCAN ground state, with core levels and field gradients, in VASP, 2 runs (167 to 168 atoms): 542 to 721 s each on 16 vCPUs (AMD EPYC, Intel Xeon).", "r²SCAN single point with a core hole, and its absorption at that density, in VASP, 2 runs (167 to 168 atoms): 1,429 to 1,620 s each on 16 vCPUs (AMD EPYC).", "r²SCAN single point with half a core hole, and its absorption at that density, in VASP, 2 runs (167 to 168 atoms): 1,859 to 3,685 s each on 16 vCPUs (AMD EPYC, Intel Xeon).", "LAK single point with a core hole, and its absorption at that density, in VASP, 2 runs (167 to 168 atoms): 1,327 to 2,318 s each on 16 vCPUs (AMD EPYC).", "LAK ground state, with core levels and field gradients, in VASP, 2 runs (167 to 168 atoms): 766 to 786 s each on 16 vCPUs (AMD EPYC)."]}